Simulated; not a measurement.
{"material": "P6₃/mmc Tm(0001) on Pm-3m NbRh₃(111)", "family": "joints between two conductors", "design": {"substrate": "NbRh3", "film": "Tm", "fit": 1}, "method": "One abrupt interface between two stoichiometric slabs in vacuum, at 0 K, with the film strained to the substrate. Indices are on the axes of each space group's standard setting. Each crystal was relaxed beforehand in r²SCAN+rVV10 in VASP. The learned potential PET-MAD ranked its faces and endings, and with D3 chose the arrangement, and but for magnetic metals and some other magnets set the film's thinning and inner displacements and each slab's far face, which DFT holds as they are. r²SCAN+rVV10 in our DFT code (PAW, 480 eV, dipole correction) relaxed up to 6 Å on each side of the interface, and the same atoms of each slab alone, for up to three pairs of endings. The values are those of the pair with the highest work of separation less the cost of its two cuts, which is the potential's less what the bare slabs gain in DFT.", "check_against_measurements": {"summary": "The works were compared with published values for 30 pairs. The 6 pairs of solid elements, whose values rest on estimated surface energies, were 0.27 J/m² off (root mean square), but the 24 of a metal on a carbide, nitride or boride, mostly measured as liquid drops and then raised by 28% (the median by which the solid metals' calculated surface energies exceed their liquids' measured surface tensions), were 1.3 J/m² too high on average, and their differences hardly beat predicting none (1.15 against 1.26 J/m²). The work functions of 41 faces, nearly all of elements, were 0.31 eV off, and 0.11 eV too low on average. Works between other compounds, and the distance, are unchecked. About a fifth of the library was added after this comparison: most of its magnets, ordered alloys and semimetals, every crystal of over 24 atoms, and those with Pr, Nd or a noble gas.", "properties": {"work of separation": {"bar": "missed, with an error in a change of 1.18 J/m², against a bar of 0.45 and 1.44 for predicting no change", "least_change_taken_as_resolved": "1.45 J/m²"}, "contact potential": {"bar": "missed, with an error in a change of 0.41 eV, against a bar of 0.30 and 0.82 for predicting no change", "least_change_taken_as_resolved": "0.45 eV"}}}, "known_limit": "Where our DFT code holds a lanthanide's 4f shell in the core, it uses pslibrary's PAW files with an added f projector. That projector was set by agreement with VASP, so a repeat in VASP isn't wholly independent.", "warnings": ["The 4f electrons of Tm are held in the core, as for a trivalent atom, by pslibrary's PAW files with an added f projector that was set by agreement with VASP.", "Nothing tests how far the two crystals would react in time, or whether this interface could be grown. Other faces, endings or oxygen contents can give very different values."], "substrate": {"formula": "NbRh3", "space_group": "Pm-3m", "lattice_lengths_A": [3.86, 3.86, 3.86], "face": "(111)", "cells_in_the_ending": 1, "outer_planes_before_relaxing": "NbRh₃, NbRh₃ at 2.2 Å", "on_the_relaxed_bare_face": "each element's outermost atom lies at a depth of 0.0 Å for Rh and 0.1 Å for Nb", "bare_work_function_eV": 5.06}, "film": {"formula": "Tm", "space_group": "P6_3/mmc", "lattice_lengths_A": [3.548, 3.548, 5.491], "face": "(0001)", "cells_in_the_ending": 1, "outer_planes_before_relaxing": "Tm, Tm at 2.7 Å", "note": "The lattice lengths are the unstrained crystal's, and the bare levels the strained film's.", "bare_work_function_eV": 3.39}, "fit": "7 cells of Tm(0001) on 3 of NbRh₃(111), with [1-540] along [1-21], in 77.4 Å² and 107 atoms; the film is strained by +0.7% and +0.7% in the plane and −0.6% along its normal", "values": {"work_of_separation_J_per_m2": 4.27, "shortest_distance_across_A": 2.58, "contact_potential_eV": -1.67}, "standard_errors": {}, "definitions": {"work_of_separation_J_per_m2": "The energy to part the interface into two relaxed slabs, with the film still strained.", "shortest_distance_across_A": "The shortest distance between an atom of the substrate and one of the film.", "contact_potential_eV": "The film's work function less the substrate's, on the bare faces that join."}, "search": ["the learned potential PET-MAD, with D3's dispersion, relaxed 32 placings, and has a work of separation of 4.15 J/m² for this one", "NbRh₃ ends, before relaxing and in one cell of its face, in NbRh₃, NbRh₃ at 2.2 Å", "Tm ends, before relaxing and in one cell of its face, in Tm, Tm at 2.7 Å", "the potential has no spin, and was given Y in place of Tm"], "other_endings": [], "bonding": "shortest distance across 2.58 Å (Tm–Rh, the film's atom first); contacts within 1.17 times their covalent radii and 0.7 Å of both atoms' shortest: Tm–Rh 15.5 per nm² at 2.58–2.83 Å, Tm–Nb 2.6 per nm² at 2.87–3.29 Å", "structure": {"cell_A": [[0.0, 9.454, 0.0], [-8.188, -4.727, 0.0], [0.0, 0.0, 38.4]], "symbols": "Nb Rh Rh Rh Nb Rh Rh Rh Nb Rh Rh Rh Nb Rh Rh Rh Nb Rh Rh Rh Nb Rh Rh Rh Nb Rh Rh Rh Nb Rh Rh Rh Nb Rh Rh Rh Nb Rh Rh Rh Nb Rh Rh Rh Nb Rh Rh Rh Nb Rh Rh Rh Nb Rh Rh Rh Nb Rh Rh Rh Nb Rh Rh Rh Nb Rh Rh Rh Nb Rh Rh Rh Tm Tm Tm Tm Tm Tm Tm Tm Tm Tm Tm Tm Tm Tm Tm Tm Tm Tm Tm Tm Tm Tm Tm Tm Tm Tm Tm Tm Tm Tm Tm Tm Tm Tm Tm", "substrate_atoms": 72, "positions_from_the_learned_potential_A": [[-2.73, 1.58, 6.8], [-6.81, 3.93, 6.7], [-5.46, 1.6, 6.7], [-4.11, 3.93, 6.7], [-5.46, 3.15, 8.8], [-1.36, 0.79, 8.91], [-2.73, 3.16, 8.91], [-4.1, 0.79, 8.91], [-5.46, -0.0, 11.13], [-4.09, 2.36, 11.13], [-2.73, -0.0, 11.13], [-6.82, 2.36, 11.13], [-2.72, 1.58, 13.26], [-6.82, 3.93, 13.35], [-5.46, 1.58, 13.32], [-4.09, 3.94, 13.35], [-5.47, 3.17, 15.66], [-1.37, 0.8, 15.57], [-2.73, 3.14, 15.57], [-4.07, 0.81, 15.49], [-5.46, -0.01, 17.45], [-4.16, 2.35, 17.82], [-5.46, 4.74, 17.93], [-6.87, 2.29, 17.79], [-5.46, -3.15, 6.8], [-1.35, 3.93, 6.7], [-8.19, -3.13, 6.7], [-6.84, -0.79, 6.7], [-0.01, 3.15, 8.8], [-4.09, 5.51, 8.91], [-5.46, -1.57, 8.91], [-6.83, -3.94, 8.91], [0.0, 0.0, 11.13], [-6.82, -2.36, 11.13], [-5.46, 4.73, 11.13], [-1.36, 2.36, 11.13], [-5.46, 6.29, 13.26], [-1.36, 3.94, 13.35], [-8.18, -3.15, 13.35], [-6.83, -0.79, 13.32], [-0.0, 3.13, 15.66], [-4.1, 5.52, 15.58], [-5.45, -1.61, 15.49], [-6.81, 5.51, 15.57], [-0.01, 9.44, 17.63], [-6.74, -2.37, 17.81], [-8.14, -0.05, 17.82], [-1.37, 2.37, 17.92], [-8.19, 1.58, 6.8], [-4.08, -0.8, 6.7], [-2.73, 6.33, 6.7], [-1.39, -0.79, 6.7], [-2.73, -1.57, 8.8], [-6.82, 0.79, 8.91], [-0.0, 7.88, 8.91], [-1.37, 5.51, 8.91], [-2.73, 4.73, 11.13], [-1.36, 7.09, 11.13], [0.0, 4.73, 11.13], [-4.09, -2.36, 11.13], [-0.01, 6.31, 13.26], [-4.08, -0.79, 13.33], [-2.73, 6.3, 13.35], [-1.37, -0.79, 13.35], [-2.71, 7.88, 15.67], [-6.85, 0.79, 15.48], [-0.01, 7.87, 15.57], [-1.36, 5.52, 15.58], [-2.73, 4.72, 17.62], [-1.35, 7.07, 17.94], [-2.76, 0.07, 17.82], [-4.07, -2.3, 17.84], [-5.46, -0.06, 31.7], [-3.51, 0.62, 28.93], [-5.46, -0.05, 26.05], [-3.52, 0.63, 23.19], [-5.46, -0.05, 20.36], [-7.79, -2.76, 31.7], [-5.84, -2.08, 28.93], [-7.8, -2.75, 26.05], [-5.84, -2.07, 23.19], [-7.83, -2.66, 20.23], [-4.29, 6.02, 31.7], [-2.34, 6.7, 28.93], [-4.29, 6.03, 26.05], [-2.35, 6.69, 23.2], [-4.37, 6.02, 20.23], [-1.95, -0.74, 31.7], [-8.18, 4.68, 28.93], [-1.95, -0.73, 26.05], [-8.19, 4.67, 23.15], [-2.02, -0.81, 20.22], [-6.62, 3.31, 31.7], [-4.68, 4.0, 28.93], [-6.63, 3.33, 26.05], [-4.67, 4.0, 23.19], [-6.54, 3.32, 20.22], [-3.12, 2.64, 31.7], [-1.17, 3.32, 28.93], [-3.12, 2.65, 26.05], [-1.17, 3.34, 23.2], [-3.06, 2.59, 20.22], [-0.78, 5.34, 31.7], [-7.01, 1.3, 28.93], [-0.78, 5.35, 26.05], [-7.01, 1.29, 23.19], [-0.76, 5.42, 20.23]], "relaxed_positions_A": [[-2.73, 1.58, 6.8], [-6.81, 3.93, 6.7], [-5.46, 1.6, 6.7], [-4.11, 3.93, 6.7], [-5.46, 3.15, 8.8], [-1.36, 0.79, 8.91], [-2.73, 3.16, 8.91], [-4.1, 0.79, 8.91], [-5.46, 0.0, 11.13], [-4.09, 2.36, 11.13], [-2.73, 0.0, 11.13], [-6.82, 2.36, 11.13], [-2.72, 1.58, 13.28], [-6.83, 3.94, 13.35], [-5.46, 1.58, 13.33], [-4.1, 3.94, 13.35], [-5.46, 3.16, 15.69], [-1.36, 0.8, 15.58], [-2.73, 3.14, 15.57], [-4.06, 0.8, 15.5], [-5.45, -0.01, 17.49], [-4.14, 2.34, 17.83], [-5.46, 4.73, 17.94], [-6.85, 2.29, 17.81], [-5.46, -3.15, 6.8], [-1.35, 3.93, 6.7], [-8.19, -3.13, 6.7], [-6.84, -0.79, 6.7], [-0.01, 3.15, 8.8], [-4.09, 5.51, 8.91], [-5.46, -1.57, 8.91], [-6.83, -3.94, 8.91], [0.0, 0.0, 11.13], [-6.82, -2.36, 11.13], [-5.46, 4.73, 11.13], [-1.36, 2.36, 11.13], [-5.46, 6.29, 13.28], [-1.37, 3.94, 13.35], [-8.19, -3.15, 13.35], [-6.83, -0.79, 13.33], [0.0, 3.13, 15.69], [-4.1, 5.52, 15.57], [-5.45, -1.61, 15.5], [-6.81, 5.5, 15.58], [0.0, 9.44, 17.66], [-6.73, -2.37, 17.83], [-8.13, -0.06, 17.82], [-1.36, 2.36, 17.94], [-8.19, 1.58, 6.8], [-4.08, -0.8, 6.7], [-2.73, 6.33, 6.7], [-1.39, -0.79, 6.7], [-2.73, -1.57, 8.8], [-6.82, 0.79, 8.91], [-0.0, 7.88, 8.91], [-1.37, 5.51, 8.91], [-2.73, 4.73, 11.13], [-1.36, 7.09, 11.13], [0.0, 4.73, 11.13], [-4.09, -2.36, 11.13], [-0.01, 6.31, 13.28], [-4.09, -0.79, 13.33], [-2.73, 6.3, 13.35], [-1.37, -0.79, 13.35], [-2.7, 7.88, 15.69], [-6.85, 0.8, 15.5], [-0.01, 7.87, 15.58], [-1.35, 5.51, 15.57], [-2.73, 4.72, 17.61], [-1.34, 7.07, 17.94], [-2.76, 0.06, 17.83], [-4.06, -2.32, 17.84], [-5.46, -0.05, 31.42], [-3.52, 0.63, 28.65], [-5.47, -0.04, 25.77], [-3.51, 0.65, 23.06], [-5.45, -0.05, 20.36], [-7.8, -2.76, 31.42], [-5.85, -2.07, 28.65], [-7.81, -2.74, 25.77], [-5.85, -2.05, 23.06], [-7.84, -2.63, 20.18], [-4.3, 6.02, 31.42], [-2.35, 6.71, 28.65], [-4.3, 6.04, 25.77], [-2.35, 6.73, 23.08], [-4.4, 6.02, 20.16], [-1.96, -0.73, 31.42], [-8.19, 4.68, 28.65], [-1.96, -0.72, 25.77], [-8.19, 4.7, 22.94], [-2.03, -0.85, 20.16], [-6.63, 3.32, 31.42], [-4.68, 4.01, 28.65], [-6.64, 3.33, 25.77], [-4.68, 4.02, 23.08], [-6.48, 3.32, 20.16], [-3.13, 2.65, 31.42], [-1.18, 3.33, 28.65], [-3.13, 2.66, 25.77], [-1.17, 3.37, 23.08], [-3.04, 2.55, 20.15], [-0.79, 5.35, 31.42], [-7.02, 1.31, 28.65], [-0.79, 5.36, 25.77], [-7.02, 1.32, 23.06], [-0.73, 5.45, 20.16]], "largest_force_eV_per_A": 0.048}, "run_times": ["structure search with the learned potential PET-MAD and D3 (107 atoms): 120 s on 16 vCPUs (AMD EPYC).", "r²SCAN+rVV10 relaxation of a slab in our DFT code, 3 runs (35 to 107 atoms): 67 to 540 s each on 16 vCPUs (Intel Xeon).", "r²SCAN+rVV10 single point of a slab in our DFT code, 3 runs (35 to 107 atoms): 63 to 508 s each on 16 vCPUs (AMD EPYC, Intel Xeon)."]}